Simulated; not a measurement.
{"formula": "Ca2Ir2P", "space_group": "C2/c", "property": "relaxed structure and formation energy", "method": {"name": "r²SCAN", "program": "our DFT code", "known_error": "On compounds other than oxides and halides in our tests, it missed measured formation enthalpies by 0.06 eV per atom and volumes by 1.6% on average. Its competing phases and elements may have used any of our builds. Put on one zero, their energies agreed within 0.13 meV per atom in nine of ten, but about one magnetic run in fifty ended in another state."}, "notes": ["A learned potential took the relaxation's first steps, and DFT finished it. No distortion of lower symmetry was looked for, except any that an order of spins or orbitals brings, so the crystal may be unstable against one.", "The values with spin–orbit coupling rest on a further run, with no atom moved. All the others leave it out. In our tests on six compounds, our DFT code and VASP differed by 0.01 eV per atom on average in the coupling's effect on the formation energy.", "The hull is built from a list of measured and predicted phases of these elements, in the same method. Most of those were relaxed by a learned potential and then loosely by DFT, which in a few left the potential's cell as it was.", "In our tests the cohesive energies of 22 transition metals missed by 0.4 eV per atom on average, and a compound carries its elements' errors in proportion.", "The states at the Fermi level are averaged over about 0.1 eV.", "The formation energy is relative to fcc Ca, fcc Ir and black P (measured enthalpies usually start from red P or else from white P, which lies higher).", "Our list of phases has no other structure of this formula, so none was compared."], "values": {"formation_energy_eV_per_atom": -0.855, "energy_above_hull_meV_per_atom": 64, "cohesive_energy_eV_per_atom": 5.21, "band_gap_eV": 0.0, "states_at_fermi_level_per_eV_per_atom": 0.29, "unenhanced_sommerfeld_coefficient_mJ_per_K2_per_mol_of_atoms": 0.67, "density_g_per_cm3": 8.32, "volume_Å3_per_atom": 19.79, "magnetic_order": "none", "formation_energy_with_spin_orbit_eV_per_atom": -0.837, "band_gap_with_spin_orbit_eV": 0.0, "states_at_fermi_level_with_spin_orbit_per_eV_per_atom": 0.3, "dimensions_of_bonding": 3, "is_polar": false, "nearest_neighbours_Å": {"Ir–P": 2.33, "Ca–Ir": 2.98}, "neighbours": {"Ca": "6 Ir at 2.98 to 3.13 Å, 4 P at 3.09 to 3.64 Å and 5 Ca at 3.42 to 3.63 Å", "Ir": "2 P at 2.33 and 2.37 Å (106° apart), 2 Ir at 2.73 and 2.82 Å and 6 Ca at 2.98 to 3.13 Å", "P": "4 Ir (2 at 2.33 and 2 at 2.37 Å) and 8 Ca at 3.09 to 3.64 Å [distorted PIr₄Ca₈ icosahedron]"}, "lowest_mixture_of_other_formulas": [{"formula": "CaIr2", "space_group": "P6_3/mmc", "share_of_atoms": 0.45, "formation_energy_eV_per_atom": -0.545, "structure_is_by_analogy": true}, {"formula": "CaIrP", "space_group": "P2_13", "share_of_atoms": 0.3, "formation_energy_eV_per_atom": -1.132, "structure_is_by_analogy": true}, {"formula": "Ca3P2", "space_group": "C2/m", "share_of_atoms": 0.25, "formation_energy_eV_per_atom": -1.334, "structure_is_from": "OQMD"}], "energy_above_that_mixture_meV_per_atom": 64}, "structure": {"cell": {"a": 9.459, "b": 5.771, "c": 7.355, "beta": 99.69}, "sites": [["Ca", "8f", 0.1505, 0.125, 0.1473], ["Ir", "8f", 0.1236, 0.3621, 0.5065], ["P", "4e", 0, 0.5688, 0.25]], "relaxed_in": "r²SCAN", "before_relaxation": {"source": "a calculated one from the Alexandria database", "space_group": "C2/c", "cell": {"a": 9.542, "b": 5.806, "c": 7.391, "beta": 99.77}, "sites": [["Ca", "8f", 0.1503, 0.1252, 0.1473], ["Ir", "8f", 0.1242, 0.3627, 0.5057], ["P", "4e", 0, 0.572, 0.25]]}}, "notes_on_the_results": {"notes": ["Through its 4 P, Ca shares edges with 6 Ca, and corners with 16 Ca (Ca–P–Ca 67 to 174°). That count leaves out Ir.", "No lower state came from starting with parallel spins.", "It has no gap, as the valence and conduction bands overlap, by at least 0.69 eV.", "With spin–orbit coupling it has no gap, as the valence and conduction bands overlap by at least 0.55 eV. Without it there is none, as they overlap by at least 0.69 eV. The two overlaps come from different k-points, so a change in them needn't all be the coupling's."]}, "run_times": {"relaxation_and_ground_state": ["The learned potential PET-MAD, first guess at the structure, which DFT may not use (10 atoms): 28 s on 4 vCPUs (AMD EPYC).", "Our DFT code, r²SCAN single point, 2 runs (10 atoms): 11 s (180 k-points, light settings) and 15 s (48 k-points, spin-polarised) on 4 vCPUs (AMD EPYC).", "Our DFT code, r²SCAN single point, 3 runs (10 atoms): from 9 s (180 k-points, spin-polarised, light settings) to 11 s (480 k-points) on 16 vCPUs (AMD EPYC), summing to 31 s.", "Our DFT code, r²SCAN relaxation (10 atoms, 192 k-points, 7 steps): 14 s on 16 vCPUs (AMD EPYC).", "Our DFT code, r²SCAN single point with band energies, 3 runs (10 atoms, 245 k-points): from 8 s (bands at 32 k-points) to 25 s (bands at 1,084 k-points) on 16 vCPUs (AMD EPYC), summing to 45 s.", "Our DFT code, r²SCAN single point with density of states (10 atoms, 90 k-points, 720-point k-mesh for the density of states): 13 s on 16 vCPUs (AMD EPYC).", "Our DFT code, r²SCAN+SOC single point with density of states (10 atoms, 90 k-points, 720-point k-mesh for the density of states): 34 s on 16 vCPUs (AMD EPYC).", "Our DFT code, r²SCAN+SOC single point with band energies (10 atoms, 90 k-points, bands at 12 k-points): 11 s on 16 vCPUs (AMD EPYC).", "Together these used 43 vCPU-minutes."]}}